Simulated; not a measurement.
{"formula": "Mg3GeN", "space_group": "Pm-3m", "property": "orbital make-up of the electronic states", "method": {"name": "r²SCAN, with Löwdin's projections of the states", "program": "our DFT code", "known_error": "In our tests on 61 crystals, our DFT code and VASP agreed within 0.05 eV on a centre and 1 point on a share nine times in ten, but another choice of orbitals often changes a share by 10 to 60% of itself, and typically moves a centre by 0.1 eV, or by 0.3 for an early metal's d and 0.7 for a metal's p."}, "notes": ["Our DFT code projects the states on free atoms' orbitals, made orthogonal by Löwdin's method, and our own script averages over energy, so counts and shares are approximate."], "caution": "The crystal's structure or ground state is in some doubt; see the notes after the results.", "values": {"filled_shells": null, "shares_at_the_fermi_level_percent": null}, "structure": {"cell": {"a": 4.238}, "sites": [["Mg", "3c", 0, 0.5, 0.5], ["Ge", "1a", 0, 0, 0], ["N", "1b", 0.5, 0.5, 0.5]], "relaxed_in": "r²SCAN", "starting_structure": "a calculated one from the Open Quantum Materials Database"}, "ground_state": {"method": "r²SCAN", "program": "our DFT code", "energy_above_hull_meV_per_atom": 100, "magnetic_order": "ferromagnetic", "kind_of_order_is_decided_in_this_method": false}, "notes_on_the_results": {"notes": ["A run for this analysis departs from the ground state's: a moment differs by 0.25 μB. So one of the two isn't converged, or they are in different states. For that reason its figures, which follow, don't count as the crystal's values. Filled states per atom, of the shells that this analysis covers, with their centre, and in brackets their mean energies around the 10% and the 90% mark: Ge 4s, 1.8 electrons at −8.14 eV (−9.08 to −3.90); Ge 4p, 4.1 electrons at −1.94 eV (−4.73 to −0.22); N 2p, 5.0 electrons at −3.24 eV (−4.75 to −0.99). Energies are from the Fermi level, and states are counted down to −12 eV, or −17 for Ge 4s. A shell may have gaps between its marks, and a little weight in a distant band can pull either one far out.", "A run for this analysis departs from the ground state's: a moment differs by 0.25 μB. So one of the two isn't converged, or they are in different states. For that reason its figures, which follow, don't count as the crystal's values. States at the Fermi level, per eV and per atom of each element: Ge 4s 0.019, Ge 4p 2.228 and N 2p 0.453. So the states there are 1% Ge 4s, 76% Ge 4p, 15% N 2p and 8% in other orbitals. All the states, of both spins, per eV and atom: 0.587 at the Fermi level. Below it they average 0.486 over 0.3 eV and 0.401 over 1.5 eV, and above it 0.402 and 0.134. Within 1.5 eV of the Fermi level, and averaged over about 0.1 eV, that density is highest (0.59) at the Fermi level, and stays above half of that from −2.18 to +0.38 eV, which reaches beyond those 1.5 eV. It is lowest (0.000) at +1.40 eV.", "The remaining notes are on the crystal's structure and ground state.", "The magnetic order is undecided, since the lowest states are too close to rank with confidence. DFT often gives a metal weak moments that the real one lacks, so this one's may not be real."]}, "run_times": {"this_property": ["Our DFT code, r²SCAN single point with density of states, 2 runs (5 atoms, 16×16×16 k-mesh for the density of states, spin-polarised): 25 s (9×9×9 k-mesh) and 33 s (13×13×13 k-mesh) on 4 vCPUs (AMD EPYC)."]}}